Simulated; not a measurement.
{"formula": "MgTiO3", "space_group": "R-3", "property": "relaxed structure and ground state", "method": {"name": "vdW-DF3-opt2", "program": "VASP 6.6.1", "in_general": "The crystal is relaxed with density functional theory in VASP, a plane-wave PAW code, using vdW-DF3-opt2, a nonlocal van der Waals functional, with spin. DFT starts from a learned potential's guess (PET-MAD or PET-OMat) where that lies near the starting structure, and from the starting structure too where the guess goes far. A few collinear magnetic orders are tried wherever a moment survives, and the relaxation keeps the starting symmetry unless such an order lowers it. All this is at 0 K, for perfectly ordered crystals, without zero-point energy, spin–orbit coupling or a Hubbard U. VASP gives the energies, forces and stresses, and our own optimiser moves the atoms and the cell, with the stress corrected for the finite cutoff."}, "values": {"volume_Å3_per_atom": 10.29, "density_g_per_cm3": 3.88, "formation_energy_eV_per_atom": -3.186, "band_gap_eV": 3.58, "least_direct_gap_eV": 3.6, "magnetic_order": "none"}, "structure": {"cell": {"a": 5.064, "c": 13.903}, "sites": [["Mg", "6c", 0, 0, 0.145], ["Ti", "6c", 0, 0, 0.356], ["O", "18f", 0.0176, 0.3717, 0.9199]], "relaxed_in": "vdW-DF3-opt2", "starting_structure": "a measured one from the Crystallography Open Database", "before_relaxation": {"space_group": "R-3", "cell": {"a": 5.054, "c": 13.898}, "sites": [["Mg", "6c", 0, 0, 0.1444], ["Ti", "6c", 0, 0, 0.355], ["O", "18f", 0.0174, 0.3726, 0.9203]]}}, "measured": ["Measured at an unlisted temperature: a = 5.054 Å and c = 13.898 Å (Yamanaka, American Mineralogist, 2005; COD 9003758). The relaxed volume is 0.4% larger. In the measured cell, the relaxed fractional coordinates put every atom within 0.02 Å of its measured place."], "notes_on_the_results": {"notes": ["Relaxed MgTiO₃: space group R-3, 10 atoms in the primitive cell, 10.29 Å³ per atom, 3.88 g/cm³", "Neighbours: Mg has 6 O (3 at 2.05 and 3 at 2.16 Å) [MgO₆ octahedron, angles 77 to 102°]. Ti has 6 O (3 at 1.87 and 3 at 2.11 Å) [TiO₆ octahedron, uneven bonds, angles 79 to 103°]. O has 2 Ti at 1.87 and 2.11 Å and 2 Mg at 2.05 and 2.16 Å. The shortest Mg–Ti distance is 2.93 Å, Mg–Mg 2.99 Å and Ti–Ti 2.99 Å.", "Formation energy: −3.186 eV per atom, from hcp Mg (space group P6_3/mmc), ω-Ti (space group P6/mmm; vdW-DF3-opt2 puts this form 12 meV per atom lower than hcp Ti) and O₂ molecules.", "Magnetism: no moments survive from a start with parallel spins.", "Band gap (vdW-DF3-opt2): 3.58 eV, indirect, from a point near k = (0.43, −0.41, 0.33) to a point near k = (0.17, 0.33, 0.46). At their nearest, the two edges' k-points lie 0.24 Å⁻¹ apart. The least direct gap is 3.60 eV, at a point near k = (0.45, −0.44, 0.26). Here k is in the reciprocal axes of the conventional cell."]}, "run_times": {"this_calculation": ["VASP, vdW-DF3-opt2 single point, 2 runs (10 atoms): 42 s (4×4×4 k-mesh, spin-polarised, light settings) and 78 s (6×6×6 k-mesh) on 16 vCPUs (Intel Xeon).", "The learned potential PET-OMat, finite-difference Hessian to precondition DFT's relaxation (10 atoms): 10 s on 4 vCPUs (AMD EPYC).", "VASP, vdW-DF3-opt2 relaxation (10 atoms, 4×4×4 k-mesh, 3 steps): 59 s on 16 vCPUs (AMD EPYC).", "VASP, vdW-DF3-opt2 single point with band energies (10 atoms, 98 k-points, bands at 159 k-points): 2.1 min on 16 vCPUs (Intel Xeon).", "Together these used 82 vCPU-minutes."]}}